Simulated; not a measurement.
{"property": "how strain changes a hop's barrier", "host": "zinc-blende ZnTe", "formula": "ZnTe", "defect": "an interstitial Cr", "symbol": "Cr_i", "method": "Plane-wave PAW DFT, in a supercell of 256 sites with one k-point away from Γ, Gaussian smearing of 0.01 eV and no symmetry, at 0 K and without vibrations, dispersion or spin–orbit coupling. The starts are the lowest form and the highest saddle of the lowest path for long-range travel that a search with elastic bands had found in r²SCAN, without strain and with an older build. r²SCAN relaxed the atoms to 0.005 eV/Å without strain, and to 0.01 at each strain of the series. The saddle, to twice those forces, came from a minimum-mode search that tested its curvature and order once but not its ends, and was mostly followed by relaxations across that mode and our own Newton steps along it. HSE06 and PBEsol each moved the atoms again, without strain. Each method has its own lattice and elastic constants, and its cutoff's middle is 570 eV in r²SCAN, 390 eV in HSE06 and 390 eV in PBEsol. Each relaxed cell was searched for lower electronic states, with an open shell's net spin held. A strained one starts from the unstrained structure and magnetic order, so another form may come lower under strain. Dipoles come from the stress less the perfect supercell's, averaged over the defect's own symmetry. Charged formation energies have Kumagai and Oba's correction, with r²SCAN's static permittivity and its slope in the strain. Their dipoles take the band edge's own slope, in place of the program's estimated offset. A barrier is a plain difference of energies.", "known_error": "This kind missed its check against measurements. The main methods missed five measured migration volumes, all small, by 93% of their mean size on average. Only one was in a host with a gap, germanium, where r²SCAN has the right sign but over twice the size. No saddle's anisotropy was checked. A migration volume can depend on the supercell's size, mostly in oxides and Ge. In r²SCAN a larger supercell changed 13 of 77 migration volumes by over 10% and 0.5 Å³, with a median of 19% among those. Ten of them were among the 32 in oxides, and two among the five in Ge.", "definitions": "Strain and stress are positive in tension. The conventional cell's a lies along x and its b in the plane of x and y, and tensors are listed as xx, yy, zz, yz, xz and xy. The elastic dipole is minus the formation energy's slope in the strain, with the atoms' chemical potentials fixed. The relaxation volume is that energy's slope in the pressure, where 1 Å³ is 6.24 meV/GPa. It's the crystal's change of volume at a fixed number of sites. An atom's listed neighbours are only its nearest, and may leave out bonds that are over about a tenth longer. A charged defect's values depend on where its electrons go, and have the Fermi level tied to the valence band's top unless they name the conduction band. Where a strain splits either edge, dipoles and slopes take its mean. The barrier is the saddle's energy over the lowest form's, which needn't lie beside it, and leaves out the defect's formation. The migration dipole is the saddle's less the mean over the lowest form's orientations, and a positive migration volume means that pressure raises the barrier. Under biaxial strain the crystal is a film on the named plane with a free face, and under uniaxial stress a bar along the named direction with free sides, both by linear elasticity. Slopes are for the printed orientation under each equivalent plane or direction. The series takes at each sign the one that lowers the energy most, as if the defect could turn, and does so for the form and the saddle separately, so it gives the easiest copy of this hop, which needn't be enough for long-range travel. The barrier's slopes hold only while a strain splits the lowest form's orientations by less than kT.", "notes": ["Another form lay within 0.15 eV of the lowest, and could fall below it under strain.", "This charge needn't be the stable one at a given Fermi level."], "host_crystal": {"space_group": "F-43m", "a_b_c_Å": {"r²SCAN": [6.114, 6.114, 6.114], "HSE06": [6.146, 6.146, 6.146], "PBEsol": [6.066, 6.066, 6.066]}, "volume_per_atom_Å3": {"r²SCAN": 28.57, "HSE06": 29.02, "PBEsol": 27.9}, "bulk_modulus_GPa": {"r²SCAN": 50, "HSE06": 48, "PBEsol": 50}, "elastic_constants_in_r²SCAN_GPa": {"C11": 72, "C12": 39, "C44": 34}, "band_gap_eV": {"r²SCAN": 1.8, "HSE06": 2.16, "PBEsol": 1.24}, "gap_under_pressure_meV_per_GPa": {"r²SCAN": 100.9, "HSE06": 109.3, "PBEsol": 94.1}}, "lowest_form": {"charge": 1, "net_spin_μB": 5, "structure_in_r²SCAN": {"point_group_within_0.04_Å": "-43m", "in_words": "One Cr lies between the sites, with 4 Zn at 2.77 to 2.78 Å and 6 Te at 3.07 Å. The largest moments, in μB, are 4.24 on Cr.", "nearest_atoms_Å": ["Cr 0.00 0.00 0.00", "Zn -1.60 1.60 1.60", "Zn 1.61 -1.60 1.60", "Zn -1.60 -1.60 -1.60", "Zn 1.61 1.60 -1.60", "Te -3.07 0.00 0.00", "Te 0.00 -3.07 0.00", "Te 3.07 0.00 0.00", "Te 0.00 3.07 0.00", "Te 0.00 0.00 3.07", "Te 0.00 0.00 -3.07"]}, "Bader_charges_and_volumes_in_r²SCAN": "Cr +0.75 e and 14.8 Å³; the perfect host's Te -0.61 e and 40.1 Å³; the perfect host's Zn +0.61 e and 17.0 Å³", "elastic_dipole_eV": {"r²SCAN": [4.5, 4.5, 4.5, 0.0, 0.0, 0.0], "HSE06": [4.3, 4.3, 4.3, 0.0, 0.0, 0.0], "PBEsol": [4.1, 4.1, 4.1, 0.0, 0.0, 0.0]}, "relaxation_volume_Å3": {"r²SCAN": 14.4, "HSE06": 14.4, "PBEsol": 12.9}, "relaxation_volume_with_the_Fermi_level_at_the_conduction_band_Å3": {"r²SCAN": 30.6, "HSE06": 31.9, "PBEsol": 28.0}}, "saddle": {"charge": 1, "net_spin_μB": 5, "structure_in_r²SCAN": {"point_group_within_0.04_Å": "3m", "in_words": "One Cr lies between the sites, with 3 Te at 2.68 Å and 3 Zn at 2.72 Å. The largest moments, in μB, are 4.16 on Cr, 0.13 on Te, 0.13 on Te and 0.13 on Te.", "nearest_atoms_Å": ["Cr 0.00 0.00 0.00", "Te 0.96 -0.96 -2.31", "Te -2.31 -0.96 0.96", "Te 0.96 2.31 0.96", "Zn -0.67 -2.55 -0.67", "Zn 2.55 0.67 -0.67", "Zn -0.67 0.67 2.55"]}, "Bader_charges_and_volumes_in_r²SCAN": "Cr +0.70 e and 16.4 Å³", "elastic_dipole_eV": {"r²SCAN": [6.8, 6.8, 6.8, 0.6, -0.6, 0.6], "HSE06": [6.6, 6.6, 6.6, 0.7, -0.7, 0.7], "PBEsol": [6.3, 6.3, 6.3, 0.4, -0.4, 0.4]}, "relaxation_volume_Å3": {"r²SCAN": 21.9, "HSE06": 22.3, "PBEsol": 20.0}, "relaxation_volume_with_the_Fermi_level_at_the_conduction_band_Å3": {"r²SCAN": 38.1, "HSE06": 39.8, "PBEsol": 35.0}}, "hop": {"largest_moves_between_its_ends": "Cr by (-1.5, 1.5, -1.5) Å", "barrier_eV": {"r²SCAN": 0.3, "HSE06": 0.32, "PBEsol": 0.3}, "migration_dipole_eV": {"r²SCAN": [2.3, 2.3, 2.3, 0.6, -0.6, 0.6], "HSE06": [2.3, 2.3, 2.3, 0.7, -0.7, 0.7], "PBEsol": [2.2, 2.2, 2.2, 0.4, -0.4, 0.4]}, "migration_volume_Å3": {"r²SCAN": 7.5, "HSE06": 7.9, "PBEsol": 7.0}, "slopes_of_the_barrier": {"meV_per_%_of_biaxial_strain": {"(0 0 1), (0 1 0), (1 0 0)": {"r²SCAN": -21, "HSE06": -22, "PBEsol": -20}}, "meV_per_%_of_strain_under_uniaxial_stress": {"[1 1 0], [1 0 -1], [0 1 1]": {"r²SCAN": -16, "HSE06": -17, "PBEsol": -14}, "[1 -1 0], [0 1 -1], [1 0 1]": {"r²SCAN": -5, "HSE06": -4, "PBEsol": -5}}}, "classical_rates_with_an_assumed_prefactor_of_1e13_per_s": {"at_400_°C": {"log10_of_hops_per_s": {"r²SCAN": 10.7, "HSE06": 10.6, "PBEsol": 10.7}, "factor_at_1_GPa_of_pressure": {"r²SCAN": 0.45, "HSE06": 0.43, "PBEsol": 0.47}, "range_of_the_methods_in_decades": 0.2}}}, "agreement_of_the_methods": "Each of the defect's volumes and slopes has 3 methods. Of the 7 that aren't close to zero, they agree on every sign, and their range is a median 10% of the largest size.", "series_in_r²SCAN": {"hydrostatic_pressure": {"volume_change_%": [-1.5, 0.0, 1.5], "pressure_GPa": [0.77, 0.0, -0.72], "lowest_form": {"mean_distance_from_Cr_to_its_4_nearest_Zn_Å": [2.766, 2.778, 2.789]}, "saddle": {"mean_distance_from_Cr_to_its_3_nearest_Te_Å": [2.671, 2.678, 2.686]}, "barrier_eV": [0.339, 0.304, 0.269]}, "biaxial_strain_on_(0 0 1)_unless_another_is_named": {"strain_%": [-2.0, -1.0, 0.0, 1.0, 2.0], "stress_GPa": [-1.47, -0.71, 0.0, 0.66, 1.27], "volume_change_per_unit_strain": 0.91, "lowest_form": {"mean_distance_from_Cr_to_its_4_nearest_Zn_Å": [2.764, 2.771, 2.778, 2.784, 2.792]}, "saddle": {"mean_distance_from_Cr_to_its_3_nearest_Te_Å": [2.669, 2.674, 2.678, 2.683, 2.688]}, "barrier_eV": [0.352, 0.326, 0.304, 0.284, 0.269]}, "uniaxial_stress_along_[1 1 0]_unless_another_is_named": {"strain_%": [-1.0, 0.0, 1.0], "stress_GPa": [-0.7, 0.0, 0.66], "volume_change_per_unit_strain": 0.45, "lowest_form": {"mean_distance_from_Cr_to_its_4_nearest_Zn_Å": [2.774, 2.778, 2.781]}, "saddle": {"direction": ["[1 -1 0]", null, "[1 1 0]"], "mean_distance_from_Cr_to_its_3_nearest_Te_Å": [2.679, 2.678, 2.683]}, "barrier_eV": [0.308, 0.304, 0.288]}}, "run_times": ["r²SCAN relaxation and search for lower states of the perfect supercell, in the DFT code (256 atoms): 479 s on 32 vCPUs (AMD EPYC).", "r²SCAN relaxation and search for lower states, in the DFT code (257 atoms): 2,260 s on 32 vCPUs (AMD EPYC 9755).", "r²SCAN relaxations and searches for lower states under strain of the perfect supercell, in the DFT code, 4 runs (256 atoms): 1,371 to 4,077 s each on 32 vCPUs (Intel Xeon).", "r²SCAN relaxations and searches for lower states under strain, in the DFT code, in which at least one calculation stopped for want of memory (257 atoms): 4,841 s on 32 vCPUs (Intel Xeon 6975P-C).", "r²SCAN relaxations and searches for lower states under strain, in the DFT code (257 atoms): 5,624 s on 32 vCPUs (AMD EPYC).", "r²SCAN saddle search and search for lower states, in the DFT code (257 atoms): 6,818 s on 32 vCPUs (Intel Xeon 6975P-C).", "r²SCAN saddle searches and searches for lower states under strain, in the DFT code (257 atoms): 10,866 s on 32 vCPUs (Intel Xeon 6975P-C).", "HSE06 relaxation and search for lower states of the perfect supercell, in the DFT code (256 atoms): 110 s on one H100.", "HSE06 relaxation and search for lower states, in the DFT code (257 atoms): 116 s on one H100.", "HSE06 saddle search and search for lower states, in the DFT code (257 atoms): 150 s on one H100.", "PBEsol relaxation and search for lower states of the perfect supercell, in the DFT code (256 atoms): 418 s on 32 vCPUs (AMD EPYC 9755).", "PBEsol relaxation and search for lower states, in the DFT code (257 atoms): 718 s on 32 vCPUs (Intel Xeon 6975P-C).", "PBEsol saddle search and search for lower states, in the DFT code (257 atoms): 699 s on 32 vCPUs (Intel Xeon 6975P-C)."]}